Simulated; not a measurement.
{"formula": "Ba2NCl", "space_group": "R3m", "property": "refractive index and optical absorption", "method": {"name": "r²SCAN+rVV10 by independent particles, moved to HSE06's gap, without excitons, local fields, phonons or spin–orbit coupling", "program": "dft", "known_error": "In our tests on 54 crystals with direct gaps over 1.2 eV, it missed the refractive index measured below the gap by 3% on average, while Abbe numbers were about a quarter too high, and absorption near the edge was often only half the measured."}, "notes": ["The onsets share the error of HSE06's gap. In our tests on 150 semiconductors to which it gave 1 to 4 eV, HSE06 missed the measured gap by 0.3 eV on average, and was up to about 1 eV too narrow in ionic ones.", "Coordinates of k are in the reciprocal axes of the conventional cell.", "The remaining notes are on the crystal's structure and ground state.", "The gap in r²SCAN+rVV10 is typically 20 to 30% too narrow, by our tests."], "structure": {"cell": {"a": 4.024, "c": 23.001}, "sites": [["Ba", "3a", 0, 0, 0], ["Ba", "3a", 0, 0, 0.2039], ["N", "3a", 0, 0, 0.6014], ["Cl", "3a", 0, 0, 0.7682]], "relaxed_in": "r²SCAN+rVV10", "starting_structure": "a calculated one from the Alexandria database"}, "values": {"refractive_index_at_long_wavelengths": 2.21, "electronic_permittivity": 4.9, "refractive_index_at_589_nm": 2.39, "refractive_index_at_589_nm_by_polarisation": {"across c": 2.4, "along c": 2.37}, "birefringence_at_long_wavelengths": 0.04, "birefringence_at_589_nm": 0.03, "abbe_number": null, "onset_of_direct_absorption_at_1_per_μm_eV": 2.4, "onset_above_band_gap_eV": 0.12, "onset_of_direct_absorption_at_10_per_μm_eV": 3.05, "direct_absorption_at_589_nm_per_μm": 0, "efficiency_of_an_ideal_solar_cell_0.5_μm_thick_by_direct_absorption_percent": 13.7}, "ground_state": {"method": "r²SCAN+rVV10", "program": "dft", "energy_above_hull_meV_per_atom": 0, "magnetic_order": "none"}, "notes_on_the_results": {"notes": ["Every transition is moved up by 0.70 eV, which makes the least direct gap 2.28 eV, as in HSE06. That is also its band gap.", "The transition across r²SCAN+rVV10's least direct gap, at the zone-boundary point k = (0, 0.5, 1), is weak: its Kane energy 2|p|²/m is 0.10 eV, as a mean over polarisations (0.02 across c and 0.26 along c). No transition at that point up to 3.0 eV higher has a mean Kane energy of 1 eV.", "Some polarisation reaches 1 per μm at 2.29 eV, and at 2.50 eV all of them do, a spread of 0.20 eV. By axis, it is first reached at 2.50 eV across c and 2.29 eV along c.", "Up to 9 eV, the mean ε₂, smoothed by 0.1 eV, has peaks of 3.8 at 3.6 eV, 6.2 at 4.5 eV and 4.1 at 7.6 eV.", "The mean index rises by 0.1872 from 656 to 486 nm, for an Abbe number of 7.5, which doesn't count, since the crystal absorbs at or near those wavelengths.", "Sunlight (AM1.5G) offers 9.2 mA/cm² above the band gap of 2.28 eV, of which a film 500 nm thick on a mirror, with no reflection at its front, absorbs 7.5. With only the radiative loss of a perfect absorber with that gap, a film's efficiency would be 13.7%."]}, "run_times": {"this_property": ["HSE06 single point with band energies (4 atoms, 100 k-points, bands at 1 k-point): 17 s on 16 vCPUs (Intel Xeon).", "r²SCAN+rVV10 single point with independent-particle optics (4 atoms, 196 k-points, 47 bands, k·p interpolation between the k-points): 21 s on 4 vCPUs (Intel Xeon).", "r²SCAN+rVV10 single point with independent-particle optics (4 atoms, 196 k-points, 1 k-point for the optics, 18 empty bands): 51 s on 4 vCPUs (Intel Xeon).", "Together these used 9.3 vCPU-minutes."]}}